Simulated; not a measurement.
{"formula": "YCrS3", "space_group": "Pnma", "property": "surface energy and band edges", "of": {"face": "(1 2 1)", "termination": "S (out of 3 S), with 2 S (out of 3 S) at 0.68 Å and S at 0.82 Å beneath it as cut"}, "method": {"name": "r²SCAN on a slab, with HSE06 for the band edges that are marked so", "program": "dft", "known_error": "Magnets with a gap are untested, and on ten faces of other crystals ionisation energies were on average 0.8 eV too low in r²SCAN and 0.4 eV off in HSE06, and up to 1.7 and 1.1 too low."}, "notes": ["The slab was started in the crystal's magnetic order, and no other was tried at the face.", "The band edges are the crystal's own, and leave out the face's states in the gap.", "The moments are sizes, for each element's outermost atoms, however deep those lie. Each is within a sphere whose radius is about 0.4 of its atom's shortest bond, so a change in that bond at the face changes the value by that alone.", "The cut isn't flat, but goes round some atoms.", "The cut breaks 10.1 Y–S (2.72 to 3.16 Å) and 6.8 Cr–S (2.41 to 2.45 Å) bonds per nm², for the two new faces together.", "The slab's atoms weren't shaken in DFT, so any distortion that orders the orbitals at the face may have been missed. In our tests with a U on six faces whose ions have a choice of orbitals, shaking lowered two surface energies, by 12 and 23%.", "The slab is bare and stoichiometric. A learned potential (PET-OMat) chose its cut and starting positions, from which r²SCAN relaxed it, with its middle held. A reconstruction may have been missed.", "The remaining notes are on the crystal's structure and ground state.", "r²SCAN can choose the wrong magnetic order, or give one to a crystal that really has none."], "caution": "The crystal's structure or ground state is in some doubt; see the notes after the results.", "values": {"surface_energy_J_per_m2": 0.85, "ionisation_energy_eV": 6.21, "electron_affinity_eV": 5.34, "ionisation_energy_hse06_eV": 6.52, "electron_affinity_hse06_eV": 5.18, "gap_at_face_eV": 0.28, "filled_surface_states_above_valence_top_eV": 0.42, "empty_surface_states_below_conduction_bottom_eV": 0.17, "tensile_surface_stress_averaged_over_directions_N_per_m": 1.2, "outer_atoms_move_out_from_slab_middle_A": {"S": -0.06}, "moment_within_spheres_of_topmost_atoms_μB": {"Cr": 2.68}, "their_moment_within_spheres_in_the_crystal_μB": {"Cr": 2.73}}, "structure": {"cell": {"a": 6.785, "b": 9.063, "c": 6.201}, "sites": [["Y", "4c", 0.1023, 0.25, 0.4594], ["Cr", "4a", 0, 0, 0], ["S", "4c", 0.4679, 0.25, 0.6268], ["S", "8d", 0.1876, 0.5582, 0.6778]], "relaxed_in": "r²SCAN", "starting_structure": "a calculated one from the Alexandria database", "slab": {"atoms": 120, "thickness_A": 19.3, "surface_cell": {"a": 9.19, "b": 12.91, "gamma": 93.7}}}, "ground_state": {"method": "r²SCAN", "program": "dft", "energy_above_hull_meV_per_atom": 19, "magnetic_order": "ferromagnetic", "kind_of_order_is_decided_in_this_method": false}, "notes_on_the_results": {"notes": ["Another cut of this face gives 0.8 J/m².", "The remaining notes are on the crystal's structure and ground state.", "The magnetic order is undecided, since the lowest states are too close to rank with confidence.", "The gap depends on the order: in r²SCAN and on the same k-points, another state, with opposed spins and no net moment, has a gap that is 0.23 eV wider.", "Without a U, the gap in r²SCAN of a compound with moments on an open d shell can be several times too narrow."]}, "run_times": {"this_property": ["The learned potential PET-OMat, first guess at the structure, which DFT may not use (20 atoms): 11 s on 4 vCPUs (AMD EPYC).", "The learned potential PET-OMat, screening and relaxations of candidate slabs, 4 runs: from 94 s (at most 96 atoms, 1 face) to 5.0 min (at most 96 atoms, 13 faces) on 16 vCPUs, summing to 11 min.", "r²SCAN relaxation in a fixed cell, 8 runs (spin-polarised, cell with vacuum): from 47 s (40 atoms, 12 k-points, 5 steps) to 4.2 min (120 atoms, 6 k-points, 5 steps) on 16 vCPUs (AMD EPYC), summing to 18 min.", "r²SCAN single point, 18 runs (spin-polarised): from 7 s (20 atoms, 100 k-points) to 7.0 min (60 atoms, 72 k-points, cell with vacuum) on 16 vCPUs (AMD EPYC), summing to 30 min.", "r²SCAN single point with band energies, 5 runs (spin-polarised): from 14 s (20 atoms, 64 k-points, bands at 1 k-point) to 7.1 min (120 atoms, 12 k-points, bands at 14 k-points, cell with vacuum) on 16 vCPUs (AMD EPYC), summing to 18 min.", "r²SCAN single point with band energies (20 atoms, 24 k-points, bands at 1 k-point, spin-polarised): 19 s on 4 vCPUs (AMD EPYC).", "HSE06 single point with band energies, 2 runs (20 atoms, 24 k-points, bands at 4 k-points, spin-polarised): 34 to 39 s each on 16 vCPUs (AMD EPYC).", "PBEsol+U single point, 6 runs (20 atoms, 8 k-points, spin-polarised): 11 to 12 s each on 4 vCPUs (AMD EPYC), summing to 69 s.", "PBEsol+U search for the lowest filling of the orbitals (20 atoms, 8 k-points, spin-polarised, light settings): 9 s on 4 vCPUs (AMD EPYC).", "HSE06 single point, 4 runs (spin-polarised, cell with vacuum): from 2.6 min (40 atoms, 6 k-points) to 15 min (80 atoms, 4 k-points) on 16 vCPUs (AMD EPYC), summing to 31 min.", "Together these used 29 vCPU-hours.", "These runs were for 5 cuts of its faces together."]}}